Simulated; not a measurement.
{"formula": "ZrMnSi", "space_group": "P-62m", "property": "relaxed structure and formation energy", "method": {"name": "r²SCAN", "program": "dft", "known_error": "On magnetic metals in our tests, it missed measured formation enthalpies by 0.08 eV per atom and volumes by 2% on average. Its competing phases and elements may have used any of our builds. Put on one zero, their energies agreed within 0.13 meV per atom in nine of ten, but about one magnetic run in fifty ended in another state."}, "notes": ["The hull is built from a list of measured and predicted phases of these elements, in the same method. Most of those were relaxed by a learned potential and then loosely by DFT, which in a few left the potential's cell as it was.", "In our tests the cohesive energies of 22 transition metals missed by 0.4 eV per atom on average, and a compound carries its elements' errors in proportion.", "The states at the Fermi level are averaged over about 0.1 eV.", "A label such as Si1 counts that element's sites, in the structure's order.", "The formation energy is relative to ω-Zr (lower in r²SCAN than its usual form), antiferromagnetic δ-Mn (lower in r²SCAN than its usual form) and diamond Si.", "r²SCAN can give a metal moments that are too large, or that the real one lacks, and can choose the wrong order.", "r²SCAN's large moments on Mn made several metals' volumes over 5% too large in our tests."], "values": {"formation_energy_eV_per_atom": -0.758, "energy_above_hull_meV_per_atom": 10, "cohesive_energy_eV_per_atom": 5.29, "band_gap_eV": 0.0, "states_at_fermi_level_per_eV_per_atom": 0.4, "unenhanced_sommerfeld_coefficient_mJ_per_K2_per_mol_of_atoms": 0.94, "density_g_per_cm3": 5.92, "volume_Å3_per_atom": 16.3, "magnetic_order": "ferromagnetic", "kind_of_order_is_decided_in_this_method": true, "net_moment_μB_per_formula_unit": 2.67, "dimensions_of_bonding": 3, "is_polar": false, "nearest_neighbours_Å": {"Mn–Si": 2.49, "Zr–Si": 2.76}, "neighbours": {"Zr": "5 Si (4 at 2.76 and 1 at 2.77 Å), 6 Mn (2 at 2.98 and 4 at 3.07 Å) and 4 Zr at 3.49 Å", "Mn": "4 Si (2 at 2.49 and 2 at 2.59 Å), 2 Mn at 2.81 Å and 6 Zr (2 at 2.98 and 4 at 3.07 Å)", "Si1": "6 Mn at 2.49 Å and 3 Zr at 2.77 Å", "Si2": "3 Mn at 2.59 Å and 6 Zr at 2.76 Å"}, "shortest_distances_of_other_pairs_Å": {"Si–Si": 3.78}, "lowest_mixture_of_other_formulas": [{"formula": "Zr3Mn2Si3", "space_group": "Cmcm", "share_of_atoms": 0.889, "formation_energy_eV_per_atom": -0.777, "structure_is_by_analogy": true}, {"formula": "Mn", "share_of_atoms": 0.111}], "energy_above_that_mixture_meV_per_atom": -68}, "structure": {"cell": {"a": 6.693, "c": 3.783}, "sites": [["Zr", "3f", 0.4141, 0, 0], ["Mn", "3g", 0.7575, 0, 0.5], ["Si", "1a", 0, 0, 0], ["Si", "2d", "1/3", "2/3", 0.5]], "relaxed_in": "r²SCAN", "before_relaxation": {"source": "a calculated one from the Open Quantum Materials Database", "space_group": "P-62m", "cell": {"a": 6.746, "c": 3.426}, "sites": [["Zr", "3f", 0.4054, 0, 0], ["Mn", "3g", 0.751, 0, 0.5], ["Si", "1a", 0, 0, 0], ["Si", "2d", "1/3", "2/3", 0.5]]}}, "notes_on_the_results": {"notes": ["DFT reaches this structure both by itself and after a learned potential has taken the relaxation's first steps. No distortion of lower symmetry was looked for, except any that an order of spins or orbitals brings, so the crystal may be unstable against one.", "The crystal lies 10 meV per atom above another structure of this formula, one from the Materials Project in space group Pnma. That structure has a formation energy of −0.768 eV per atom and 16.2 Å³ per atom, and is listed with 12 atoms in its primitive cell. On its own mesh of k-points, that structure's gap is zero in r²SCAN. The Materials Project or the COD lists a sample in that space group.", "The relaxed crystal is itself among the listed phases, one built by analogy with a form of ZrReSi."]}, "run_times": {"relaxation_and_ground_state": ["The learned potential PET-OMat, first guess at the structure, which DFT may not use (9 atoms): 12 s on 4 vCPUs (AMD EPYC).", "r²SCAN single point, 8 runs (9 atoms, spin-polarised): from 9 s (112 k-points) to 32 s (832 k-points) on 4 vCPUs (AMD EPYC), summing to 2.6 min.", "r²SCAN single point, 12 runs (spin-polarised): from 8 s (18 atoms, 6×6×6 k-mesh, light settings) to 28 s (18 atoms, 300 k-points) on 16 vCPUs (AMD EPYC), summing to 3.9 min.", "r²SCAN relaxation, 3 runs (spin-polarised): from 10 s (9 atoms, 360 k-points, 6 steps) to 58 s (18 atoms, 144 k-points, 6 steps) on 16 vCPUs (AMD EPYC), summing to 92 s.", "r²SCAN relaxation, 2 runs (9 atoms, spin-polarised): 12 s (112 k-points, 2 steps) and 21 s (128 k-points, 6 steps) on 4 vCPUs (AMD EPYC).", "r²SCAN single point (9 atoms, 396 k-points, spin-polarised, light settings): 39 s on 4 vCPUs (AMD EPYC).", "r²SCAN single point with band energies (9 atoms, 832 k-points, bands at 144 k-points, spin-polarised): 19 s on 16 vCPUs (AMD EPYC).", "Together these used 1.8 vCPU-hours."]}}